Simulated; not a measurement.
{"formula": "Ca3(BO3)2", "space_group": "P-1", "property": "effective masses", "method": {"name": "r²SCAN without spin–orbit coupling or phonons, as the bare bands' conductivity masses, averaged over each edge's carriers at 300 K", "program": "The DFT code and BoltzTraP2 26.3.1", "known_error": "In our tests against HSE06 with spin–orbit coupling, r²SCAN's mean masses were 8% off for the electrons of 12 semiconductors and 13% off for the holes of nine, which were mostly too light."}, "notes": ["A carrier's mass is the harmonic mean over directions.", "The distance to the next band is the least at one k-point, among the states within 0.1 eV of the edge.", "The remaining notes are on the crystal's structure and ground state.", "The gap in r²SCAN is typically 20 to 30% too narrow, by our tests."], "structure": {"cell": {"a": 4.981, "b": 5.34, "c": 6.057, "alpha": 112.2, "beta": 93.64, "gamma": 116.71}, "sites": [["Ca", "1a", 0, 0, 0], ["Ca", "2i", 0.2618, 0.4307, 0.6716], ["B", "2i", 0.3293, 0.7713, 0.2524], ["O", "2i", 0.2061, 0.9653, 0.3248], ["O", "2i", 0.2073, 0.5139, 0.3063], ["O", "2i", 0.4598, 0.1948, 0.8827]], "relaxed_in": "r²SCAN", "starting_structure": "a calculated one from the Alexandria database"}, "values": {"electron_mass_mₑ": 0.7, "electron_masses_by_direction_mₑ": {"at 10° from [111]": 0.53, "at 16° from [1−10]": 0.83, "at 16° from [11−1]": 0.84}, "electron_density_of_states_mass_mₑ": 0.7, "effective_density_of_conduction_states_at_300_K_per_cm3": 1.5e+19, "conduction_bottom_at": "Γ", "distance_to_the_next_conduction_band_eV": 1.01, "hole_mass_mₑ": 1.9, "hole_masses_by_direction_mₑ": {"at 17° from b": 1.1, "at 20° from [1−1−1]": 1.7, "at 9° from [111]": 11}, "hole_density_of_states_mass_mₑ": 2.6, "effective_density_of_valence_states_at_300_K_per_cm3": 1e+20, "valence_top_at": "Γ", "distance_to_the_next_valence_band_eV": 0.51}, "ground_state": {"method": "r²SCAN", "program": "dft", "energy_above_hull_meV_per_atom": 59, "magnetic_order": "none"}, "notes_on_the_results": {"notes": ["The remaining notes are on the crystal's structure and ground state.", "The crystal lies 59 meV per atom above another structure of this formula, a measured one (COD 9007607) in space group R-3c."]}, "run_times": {"this_property": ["r²SCAN single point with band energies, 5 runs (11 atoms, 80 k-points): from 5 s (bands at 264 k-points) to 10 s (bands at 297 k-points) on 16 vCPUs, summing to 37 s.", "BoltzTraP2, band interpolation and Boltzmann transport (11 atoms, 2 bands, 773 irreducible k-points): 17 s on 4 vCPUs (AMD EPYC).", "Together these used 11 vCPU-minutes."]}}